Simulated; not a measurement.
{"formula": "Ca2(CO3)F2", "space_group": "Pbcn", "property": "quasiparticle band gap", "method": {"name": "G₀W₀ from r²SCAN, without phonons or spin–orbit coupling", "program": "dft", "known_error": "In our tests on 11 crystals to which it gave over 7 eV, G₀W₀ from r²SCAN missed the measured band gap by 0.45 eV on average and by up to 0.9, and was too wide in all five oxides and too narrow in three of four fluorides."}, "notes": ["Excitons absorb light below this gap: by some tens of meV in a covalent semiconductor, by up to several tenths of an eV in an oxide, and by 1 to 4 eV where molecular ions or separate groups, such as NO₂⁻ or VO₄³⁻, hold them.", "The DFT code gives the quasiparticle levels, and our own scripts extrapolate them in plane waves and k-points and interpolate them onto a denser mesh of k-points.", "Coordinates of k are in the reciprocal axes of the conventional cell."], "values": {"band_gap_eV": 9.38, "gap_type": "indirect, but nearly direct", "valence_top_at": "zone-boundary point k = (0, 0.5, 0)", "conduction_bottom_at": "Γ", "least_direct_gap_eV": 9.39, "least_direct_gap_at": "Γ", "numerical_error_eV": 0.1, "quasiparticle_weight_at_valence_top": 0.81, "quasiparticle_weight_at_conduction_bottom": 0.84, "gap_between_the_same_states_in_r²SCAN_eV": 6.01, "gap_between_the_same_states_with_bare_exchange_eV": 17.3}, "structure": {"cell": {"a": 7.618, "b": 7.537, "c": 6.494}, "sites": [["Ca", "8d", 0.1759, 0.1613, 0.0344], ["C", "4c", 0, 0.5281, 0.25], ["O", "4c", 0, 0.6998, 0.25], ["O", "8d", 0.1329, 0.4446, 0.1785], ["F", "8d", 0.1199, 0.1211, 0.3979]], "relaxed_in": "r²SCAN", "starting_structure": "a measured one from the Crystallography Open Database"}, "ground_state": {"method": "r²SCAN", "program": "dft", "energy_above_hull_meV_per_atom": 10, "band_gap_eV": 6.01, "magnetic_order": "none"}, "notes_on_the_results": {"notes": ["Other k-points, in another valley or along a flat band, lie so near an edge in energy that whether the gap is direct is too close to tell. Taken at face value, the valence band is 0.01 eV lower at Γ than at the zone-boundary point k = (0, 0.5, 0), and the conduction band is 0.03 eV higher at a point near k = (0.25, 0.25, 0) than at Γ.", "On 16 k-points, with the screening and the empty bands cut off at 100 eV, G₀W₀'s gap is an unconverged 9.09 eV. Extrapolating the mesh, from 8 and 16 points, changes that by 0.00 eV. Extrapolating the basis, by runs with harder PAW files and cutoffs of up to 260 eV on a coarser mesh, and by a remainder that is fitted to higher cutoffs in small cells, changes it by +0.29 eV. The numerical error is about ±0.10 eV, mostly from the basis.", "Leaving out phonons usually makes so wide a gap wider than the real one, but G₀W₀ itself can fall short here, and the two errors then partly cancel: against measured gaps with the phonons' narrowing removed, G₀W₀ from r²SCAN was 0.3 eV too narrow in MgO and 0.9 in LiF."]}, "run_times": {"this_property": ["G₀W₀@r²SCAN quasiparticle energies with their ground state, 3 runs (32 atoms): from 35 s (2 k-points, 959 bands, 100 eV screening cutoff) to 77 s (2 k-points, 1,023 bands, 105 eV screening cutoff) on 4 vCPUs (Intel Xeon), summing to 3.1 min.", "G₀W₀@r²SCAN quasiparticle energies with their ground state, 2 runs (32 atoms): 21 s (16 k-points, 959 bands, 100 eV screening cutoff) and 22 s (2 k-points, 1,907 bands, 165 eV screening cutoff) on 16 vCPUs.", "G₀W₀@r²SCAN quasiparticle energies with their ground state (32 atoms, 2 k-points, 3,662 bands, 260 eV screening cutoff): 46 s on 60 vCPUs (Intel Xeon).", "r²SCAN single point with band energies (32 atoms, 36 k-points, bands at 2 k-points): 30 s on 4 vCPUs (Intel Xeon).", "Together these used 72 vCPU-minutes."]}}